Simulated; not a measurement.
{"formula": "Ag2Au8Zn", "space_group": "C2/m", "property": "optical response and colour of a metal", "method": {"name": "r²SCAN", "program": "dft", "known_error": "In our tests on 21 metals, its reflectance near 633 nm missed the measured one by 4 percentage points in the median, but by 19 to 28 in copper, TiN and AuAl₂, and in an earlier test by 38 in VN."}, "notes": ["The spectrum is that of independent particles, without local fields or spin–orbit coupling. The free electrons' damping isn't calculated, but taken as 0.1 eV. The transitions between bands are smeared by 0.1 eV, and their lifetimes, which would smooth peaks and dips, are left out.", "A reflectance is a flat surface's at normal incidence, and the colour is that of its mirror reflection in daylight. They and ε are means over polarisations. The film is free-standing and has that mean ε, and the sunlight is AM1.5G. The sphere is far smaller than the wavelength, and a value for a range is a mean over photon energy. The dip is the lowest clear local minimum from 390 to 750 nm, and its place is only rough.", "r²SCAN puts the filled d bands of Au too high, so any transitions from them begin too low, in a true metal by some tenths of an eV.", "The lowest plasmon is taken as the first energy at which ε₁ rises through zero with an ε₂ under 2, or under 5 if that zero is sharp."], "values": {"unscreened_plasma_energy_of_free_electrons_eV": 7.63, "least_unscreened_plasma_energy_over_polarisations_eV": 7.14, "polarisation_of_plasmon_and_onset": "in the direction in which the crystal conducts best", "lowest_plasmon_eV": null, "interband_onset_eV": null, "reflectance_percent": {"450 nm": 41, "550 nm": 80, "633 nm": 91, "650 nm": 92}, "permittivity_at_633_nm": {"ε1": -15, "ε2": 3.0}, "dip_in_reflectance": {"wavelength_nm": 420, "reflectance_percent": 39}, "interband_ε2": {"0.5 eV": 92, "0.75 eV": 45, "1 eV": 17, "1.25 eV": 8.0, "1.5 eV": 4.4, "2 eV": 2.1, "3 eV": 6.9, "5 eV": 4.3}, "plasmonic_quality_−ε1/ε2_at_633_nm": 5.0, "colour_CIELAB": {"L*": 91, "a*": 1, "b*": 33, "C*": 33}, "sunlight_absorbed_by_an_opaque_piece_percent": 18, "daylight_through_a_10_nm_film_percent": 59, "width_of_hyperbolic_range_eV": 0.0, "absorption_of_a_small_sphere_in_water_um2_per_um3": {"400 to 700 nm": 34, "700 to 1350 nm": 0.94}, "mean_interband_ε2_from_800_to_2500_nm": 28}, "structure": {"cell": {"a": 14.741, "b": 4.107, "c": 6.472, "beta": 105.27}, "sites": [["Ag", "4i", 0.2754, 0, 0.3676], ["Au", "4i", 0.0896, 0, 0.4402], ["Au", "4i", 0.1798, 0, 0.9095], ["Au", "4i", 0.3651, 0, 0.8243], ["Au", "4i", 0.4548, 0, 0.2695], ["Zn", "2a", 0, 0, 0]], "relaxed_in": "r²SCAN", "starting_structure": "a calculated one from the Alexandria database"}, "ground_state": {"method": "r²SCAN", "program": "dft", "energy_above_hull_meV_per_atom": 13, "magnetic_order": "none"}, "notes_on_the_results": {"notes": ["The free electrons' plasma energy is 7.63 eV (8.0 along b, 7.8 at 35° from c and 7.1 at 50° from a). The plasmon is given for light polarised in the direction in which the crystal conducts best. That polarisation's ε₁ first rises through zero at 5.41 eV, but with an ε₂ of 4.0 that is too damped to count as a plasmon. With such a loss a zero counts only if its width is under a fifth of its energy, and this one's width is 5.16 eV. That polarisation has no plasmon up to 23 eV.", "Up to 8 eV, the mean ε₂ of the transitions between bands has a local peak of 8.1 at 3.4 eV. For light polarised in the direction in which the crystal conducts best, the ε₂ of the transitions between bands is already over 1 at 0.3 eV, the lowest energy that is looked at, so no onset is given.", "At 633 nm, depending on the polarisation, the reflectance runs from 90 to 92%, a contrast of 3 points by the unrounded values.", "Between 0.5 and 5 eV, a small sphere of it in water absorbs with its most prominent peak at 2.45 eV, where its cross-section for each volume is 67 μm² per μm³ and ε is −4.2 + 3.4i for the polarisation that absorbs most. By 5 eV that cross-section has risen further, to 86. The sphere's plasmon needs ε₁ near −3.5 and a small ε₂.", "From 5.38 eV to 5.50 eV, ε₁ is negative for one polarisation and positive for another. But to count as hyperbolic it has to be larger in size than ε₂ in both, and no such range is 0.05 eV wide. Within that stretch it comes nearest at 5.44 eV, where ε is −0.10 + 4.0i at 3° from c and 0.10 + 4.0i nearly perpendicular to the bc plane."]}, "run_times": {"this_property": ["r²SCAN single point with independent-particle optics (11 atoms, 360 k-points, 180-point k-mesh for the optics, 160 bands, k·p interpolation between the k-points): 65 s on 16 vCPUs (AMD EPYC)."]}}